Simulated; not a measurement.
{"formula": "HfAuIn", "space_group": "F-43m", "property": "Seebeck coefficient against doping and temperature", "of": {"carriers": "electrons"}, "method": {"name": "Boltzmann equation at a constant relaxation time, on r²SCAN's bands with spin–orbit coupling", "program": "The DFT code and BoltzTraP2 26.3.1", "known_error": "In our tests on 18 doped crystals with gaps under 1 eV in r²SCAN, it missed 76 measured coefficients by 24 μV/K in the median, and nine in ten by under 100."}, "notes": ["BoltzTraP2 interpolated the bands from 122 k-points that symmetry leaves distinct, and misses further points near the edges by about 2 meV.", "In an intermetallic compound of a transition metal, HSE06 can make the gap far too wide.", "The undoped values hang on the gap, and the coefficient above all on the assumption that electrons and holes have the same relaxation time. At 300 K they hold only for a perfect crystal, since a real one's defects can outnumber so few carriers.", "Each mass is that of one parabolic band with as many electrons and the same conductivity or Seebeck coefficient. Those are of the electrons alone, and count the undoped crystal's own among them.", "While one sign of carrier conducts, the coefficient depends on how the relaxation time changes with energy, and not on its length. The second set of values has scattering in proportion to the density of states, which in doped crystals missed measurements by more, nearly always falling short, and sometimes had the wrong sign.", "The highest power factor is sought among the dopings of 10¹⁷ to 10²¹ per cm³ that give the coefficient the carriers' own sign, and leave the Fermi level within 0.5 eV of the gap.", "Doping only moves the Fermi level in the static crystal's bands, which is crude at 10²¹ per cm³. Phonon drag and polarons are left out, and whether the crystal can be so doped or so heated isn't calculated.", "The remaining notes are on the crystal's structure and ground state.", "In an intermetallic compound, boride, carbide or silicide of a transition metal, the gap in r²SCAN can be too wide as well as too narrow."], "caution": "Some of these results are doubtful; see the notes after them.", "structure": {"cell": {"a": 6.43}, "sites": [["Hf", "4a", 0, 0, 0], ["Au", "4c", 0.25, 0.25, 0.25], ["In", "4b", 0.5, 0.5, 0.5]], "relaxed_in": "r²SCAN", "starting_structure": "a calculated one from the Alexandria database"}, "values": {"net_doping_per_cm3": [1e+18, 1e+19, 1e+20, 1e+21], "seebeck_coefficient_microvolt_per_K": {"300 K": [-505, -309, -132, -36], "600 K": [-274, -374, -210, -71], "900 K": [-164, -224, -252, -102]}, "seebeck_coefficient_with_scattering_by_density_of_states_microvolt_per_K": {"300 K": [-452, -258, -93, -16], "600 K": [-340, -333, -160, -35], "900 K": [-227, -251, -201, -56]}, "conductivity_over_relaxation_time_1e18_per_ohm_m_s": {"300 K": [0.065, 0.64, 6.2, 50], "600 K": [0.22, 0.64, 5.8, 49], "900 K": [1.3, 1.5, 5.7, 48]}, "undoped_seebeck_coefficient_microvolt_per_K": {"300 K": -362, "600 K": -207, "900 K": -157}, "undoped_seebeck_coefficient_with_scattering_by_density_of_states_microvolt_per_K": {"300 K": -576, "600 K": -310, "900 K": -224}, "undoped_conductivity_over_relaxation_time_1e18_per_ohm_m_s": {"300 K": 0.0013, "600 K": 0.2, "900 K": 1.3}, "undoped_carriers_of_each_sign_per_cm3": {"300 K": 1.5e+16, "600 K": 2.4e+18, "900 K": 1.7e+19}, "fermi_level_above_the_conduction_band_bottom_eV": {"300 K": [-0.09, -0.03, 0.06, 0.29], "600 K": [-0.18, -0.11, 0.03, 0.28], "900 K": [-0.18, -0.15, -0.02, 0.26]}, "conductivity_mass_in_electron_masses": {"300 K": [0.44, 0.44, 0.45, 0.56], "600 K": [0.47, 0.47, 0.48, 0.57], "900 K": [0.51, 0.51, 0.51, 0.59]}, "seebeck_mass_in_electron_masses": {"300 K": [1.1, 1.1, 1.1, 1.2], "600 K": [1.1, 1.1, 1.1, 1.2], "900 K": [1.2, 1.2, 1.2, 1.2]}, "highest_power_factor_over_relaxation_time_1e10_W_per_m_K2_s": {"300 K": 11, "600 K": 29, "900 K": 52}, "doping_at_that_power_factor_per_cm3": {"300 K": 1e+20, "600 K": 3e+20, "900 K": 6e+20}, "seebeck_coefficient_at_that_power_factor_microvolt_per_K": {"300 K": -135, "600 K": -134, "900 K": -135}, "gap_of_these_bands_eV": 0.42}, "ground_state": {"method": "r²SCAN", "program": "dft", "energy_above_hull_meV_per_atom": 0, "magnetic_order": "none"}, "notes_on_the_results": {"notes": ["The undoped crystal's own electrons and holes change the coefficient by 10 μV/K or more up to 10¹⁹ per cm³ at 600 K and up to 10²⁰ at 900 K, and the second set's often at heavier doping and lower temperature too. Those values hang on the gap, and on giving electrons and holes the same relaxation time. HSE06 gives these bands a gap of 0.51 eV.", "The bands have a gap of 0.42 eV, against a gap of 0.51 eV without spin–orbit coupling.", "Within 0.3 eV of their bottom, the conduction bands have minima at X (3 valleys). Valleys with a barrier of under 15 meV between them count as one."]}, "run_times": {"this_property": ["r²SCAN+SOC single point with band energies, 3 runs (3 atoms, 7×7×7 k-mesh): from 8 s (bands at 29 k-points) to 16 s (bands at 57 k-points) on 4 vCPUs (AMD EPYC), summing to 38 s.", "BoltzTraP2, band interpolation and Boltzmann transport (3 atoms, 8 bands, 122 irreducible k-points): 9 s on 4 vCPUs (Intel Xeon).", "BoltzTraP2, band interpolation and search for valleys (3 atoms, 8 bands, 122 irreducible k-points): 4 s on 4 vCPUs (Intel Xeon).", "Together these used 3.4 vCPU-minutes."]}}